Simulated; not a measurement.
{"formula": "SrAg2SiSe4", "space_group": "I222", "property": "Seebeck coefficient against doping and temperature", "of": {"carriers": "holes"}, "method": {"name": "Boltzmann equation at a constant relaxation time, on HSE06's bands with spin–orbit coupling, as our own script fitted them to its levels and r²SCAN's", "program": "The DFT code and BoltzTraP2 26.3.1", "known_error": "In our tests on 16 doped crystals with gaps under 1 eV in r²SCAN, it missed 66 measured coefficients by 20 μV/K in the median, and nine in ten by under 70."}, "notes": ["BoltzTraP2 interpolated the bands from 175 k-points that symmetry leaves distinct, and misses further points near the edges by about 1 meV.", "Each mass is that of one parabolic band with as many holes and the same conductivity or Seebeck coefficient.", "The values without an axis are for grains of all orientations side by side.", "While one sign of carrier conducts, the coefficient depends on how the relaxation time changes with energy, and not on its length. The second set of values has scattering in proportion to the density of states, which in doped crystals missed measurements by more, nearly always falling short, and sometimes had the wrong sign.", "The highest power factor is sought among the dopings of 10¹⁷ to 10²¹ per cm³ that give the coefficient the carriers' own sign, and leave the Fermi level within 0.5 eV of the gap.", "Doping only moves the Fermi level in the static crystal's bands, which is crude at 10²¹ per cm³. Phonon drag and polarons are left out, and whether the crystal can be so doped or so heated isn't calculated.", "The remaining notes are on the crystal's structure and ground state.", "r²SCAN+rVV10 puts Cu's and Ag's filled d levels too high, so such a compound's gap is typically 0.6 to 1.1 eV too narrow, and can close."], "caution": "Some of these results are doubtful; see the notes after them.", "values": {"net_doping_per_cm3": [1e+18, 1e+19, 1e+20, 1e+21], "seebeck_coefficient_microvolt_per_K": {"300 K": [358, 173, 50, null], "600 K": [449, 256, 95, null], "900 K": [500, 308, 134, null]}, "seebeck_coefficient_with_scattering_by_density_of_states_microvolt_per_K": {"300 K": [308, 131, 27, null], "600 K": [397, 206, 57, null], "900 K": [442, 254, 86, null]}, "seebeck_coefficient_by_axis_microvolt_per_K": {"a": {"300 K": [358, 172, 50, null], "600 K": [449, 255, 95, null], "900 K": [499, 308, 133, null]}, "b": {"300 K": [359, 174, 50, null], "600 K": [450, 256, 96, null], "900 K": [501, 308, 133, null]}, "c": {"300 K": [358, 172, 50, null], "600 K": [449, 255, 96, null], "900 K": [499, 308, 134, null]}}, "conductivity_over_relaxation_time_1e18_per_ohm_m_s": {"300 K": [0.084, 0.83, 7.5, null], "600 K": [0.08, 0.8, 7.3, null], "900 K": [0.077, 0.76, 7.1, null]}, "conductivity_over_relaxation_time_by_axis_1e18_per_ohm_m_s": {"a": {"300 K": [0.11, 1.1, 10, null], "600 K": [0.11, 1.1, 9.9, null], "900 K": [0.1, 1.0, 9.5, null]}, "b": {"300 K": [0.092, 0.91, 8.3, null], "600 K": [0.089, 0.88, 8.1, null], "900 K": [0.085, 0.84, 7.9, null]}, "c": {"300 K": [0.046, 0.45, 4.0, null], "600 K": [0.043, 0.43, 3.9, null], "900 K": [0.041, 0.41, 3.8, null]}}, "undoped_seebeck_coefficient_microvolt_per_K": {"600 K": -175, "900 K": -111}, "undoped_seebeck_coefficient_with_scattering_by_density_of_states_microvolt_per_K": {"600 K": -428, "900 K": -277}, "undoped_seebeck_coefficient_by_axis_microvolt_per_K": {"a": {"600 K": -228, "900 K": -156}, "b": {"600 K": -55, "900 K": -12}, "c": {"600 K": -238, "900 K": -162}}, "undoped_conductivity_over_relaxation_time_1e18_per_ohm_m_s": {"600 K": 0.00019, "900 K": 0.0079}, "undoped_conductivity_over_relaxation_time_by_axis_1e18_per_ohm_m_s": {"a": {"600 K": 0.00028, "900 K": 0.012}, "b": {"600 K": 0.00018, "900 K": 0.0076}, "c": {"600 K": 0.00011, "900 K": 0.0046}}, "undoped_carriers_of_each_sign_per_cm3": {"600 K": 950000000000000.0, "900 K": 4.2e+16}, "fermi_level_below_the_valence_band_top_eV": {"300 K": [-0.04, 0.03, 0.21, null], "600 K": [-0.14, -0.01, 0.2, null], "900 K": [-0.26, -0.07, 0.18, null]}, "conductivity_mass_in_electron_masses": {"300 K": [0.33, 0.34, 0.38, null], "600 K": [0.35, 0.35, 0.38, null], "900 K": [0.37, 0.37, 0.4, null]}, "seebeck_mass_in_electron_masses": {"300 K": [0.35, 0.35, 0.36, null], "600 K": [0.35, 0.36, 0.37, null], "900 K": [0.36, 0.36, 0.37, null]}, "highest_power_factor_over_relaxation_time_1e10_W_per_m_K2_s": {"300 K": 2.6, "600 K": 7.1, "900 K": 13}, "doping_at_that_power_factor_per_cm3": {"300 K": 2e+19, "600 K": 5e+19, "900 K": 9e+19}, "seebeck_coefficient_at_that_power_factor_microvolt_per_K": {"300 K": 131, "600 K": 136, "900 K": 138}, "gap_of_these_bands_eV": 0.97}, "structure": {"cell": {"a": 7.057, "b": 7.105, "c": 7.842}, "sites": [["Ag", "4i", 0, 0, 0.3091], ["Sr", "2b", 0.5, 0, 0], ["Si", "2d", 0, 0.5, 0], ["Se", "8k", 0.1868, 0.3097, 0.1624]], "relaxed_in": "r²SCAN+rVV10", "starting_structure": "a calculated one, made by putting other elements into a structure from the Materials Project or the Crystallography Open Database and relaxing it with the learned potential PET-OMat"}, "ground_state": {"method": "r²SCAN+rVV10", "program": "dft", "energy_above_hull_meV_per_atom": 0, "magnetic_order": "none"}, "notes_on_the_results": {"notes": ["The bands are r²SCAN's, corrected by a fit to HSE06's own levels at 38 k-points. Near the edges the fit misses a point that is left out of it by about 1 meV, on average.", "The bands have a gap of 0.97 eV, against a gap of 0.54 eV in r²SCAN with spin–orbit coupling.", "Within 0.3 eV of their top, the valence bands have maxima at the zone-boundary point k = (0, 0, 1) (one valley). Here k is in the reciprocal axes of the conventional cell. Valleys with a barrier of under 15 meV between them count as one.", "The undoped values hang on the gap, and the coefficient above all on the assumption that electrons and holes have the same relaxation time. At 600 and 900 K they hold only for a perfect crystal, since a real one's defects can outnumber so few carriers. At 300 K the gap is too wide for the sums to give them.", "A null Seebeck coefficient at one doping is where the Fermi level would lie over 0.5 eV beyond the gap, which wasn't calculated."]}, "run_times": {"this_property": ["r²SCAN single point, 2 runs (8 atoms): 8 s (4×4×4 k-mesh) and 16 s (192 k-points) on 4 vCPUs (AMD EPYC).", "r²SCAN single point with band energies, 2 runs (8 atoms, 108 k-points): 11 s (bands at 8 k-points) and 35 s (bands at 102 k-points) on 4 vCPUs (AMD EPYC).", "r²SCAN+SOC single point with band energies, 5 runs (8 atoms, 108 k-points): from 23 s (bands at 8 k-points) to 45 s (bands at 82 k-points) on 16 vCPUs (Intel Xeon), summing to 2.8 min.", "Gaussian-process model of a hybrid's correction to the bands, 3 runs: 1 s each on 4 vCPUs (AMD EPYC), summing to 3 s.", "HSE06+SOC single point with band energies, 2 runs (8 atoms, 3×3×3 k-mesh, light settings): 89 s (bands at 12 k-points) and 4.7 min (bands at 18 k-points) on 16 vCPUs.", "BoltzTraP2, band interpolation and Boltzmann transport (8 atoms, 4 bands, 175 irreducible k-points): 6 s on 4 vCPUs (AMD EPYC).", "BoltzTraP2, band interpolation and search for valleys (8 atoms, 4 bands, 175 irreducible k-points): 6 s on 4 vCPUs (AMD EPYC).", "Together these used 2.5 vCPU-hours."]}}